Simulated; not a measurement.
{"material": "amorphous SiO₂/largely crystalline HfO₂ with an oxide layer of 75% Ta and 25% Li", "family": "dipole layers between amorphous silica and largely crystalline hafnia", "design": {"dopant": "Li", "codopant": "Ta", "share": 75}, "added_cations_1e14_per_cm2": {"Li": 1.81, "Ta": 5.44}, "method": "Learned potentials made this structure. NEP89 quenched the two films, and PET-MAD relaxed them, and then, with every mass set to 25 u, melted the middle of the stack at 5000 K, held it at 3200 K for 4.5 ps, cooled it to 1400 K in 9 ps and then to 100 K, and relaxed it. r²SCAN at 500 eV (PAW, Γ point, dipole correction) then relaxed it for up to 12 steps, towards 0.12 eV/Å. Atoms tagged 0 stayed where the potentials put them, and those tagged 2 moved as one body. The undoped stacks' and crystalline oxides' values were calculated beforehand in the DFT code, with the same PAW files. A threshold shift is the vacuum step of a blank, which is the same stack with a layer of HfO₂, less this stack's.", "check_against_measurements": "This method missed its check: for six elements, differences between mean shifts were 0.32 V off, where 0.25 was allowed and predicting no change gives 0.44. That supports a large change's direction, and not its size. The other quantities are unchecked. No measured shift was compared for Li.", "limits": "There is no silicon channel, gate metal or fixed charge, and the layer was put at the interface by hand. The potentials have no explicit long-range electrostatics. PET-MAD's energies favour large dipoles more than r²SCAN's do, so it probably exaggerates differences between layers. The slab's free faces can set its gap. The melt's height is fixed by an assumed volume for each oxide, which the added thickness mostly repeats.", "note": "This is one small glass. Its step scatters from glass to glass by 0.6 to 1.2 V, depending on the layer, so only the mean of many is a prediction. A state's shares are as the DFT code divides it among the atoms, and another division would give other shares.", "zero_of_the_shifts": "The blank only adds HfO₂ to HfO₂, which should shift nothing, yet its vacuum step lies 0.26 ± 0.05 V from that of the stack with no layer, for an unknown cause. So the zero of these shifts is unsure by about that much, and those from the blank were mostly more negative than the measured ones.", "threshold_shift_of_all_cells_V": {"mean": -0.517, "standard_error": 0.08, "cells": 126, "mean_from_the_stack_with_no_layer": -0.257}, "r2SCAN": {"vacuum_step_hafnia_less_silica_eV": -0.333, "slab_gap_eV": 3.793, "highest_filled_state_shares": {"O": 0.95, "Si": 0.0, "Hf": 0.05, "Ta": 0.0, "Li": 0.0}, "lowest_empty_state_shares": {"O": 0.36, "Si": 0.01, "Hf": 0.08, "Ta": 0.55, "Li": 0.0}, "threshold_shift_V": -1.489, "largest_force_left_eV_per_angstrom": 0.106, "dopants": {"Li": {"effective_coordination_number": 3.55, "oxygen_bond_angstrom": 1.937, "share_of_its_oxygens_on_Si": 0.0, "share_of_its_oxygens_on_Hf": 1.0}, "Ta": {"effective_coordination_number": 4.71, "oxygen_bond_angstrom": 1.918, "share_of_its_oxygens_on_Si": 0.23, "share_of_its_oxygens_on_Hf": 0.65}}, "Si_O_Si_bridges": 44, "oxygens_on_one_Si": 8, "O_O_bonds": 0}, "structure_from_the_learned_potentials": {"cell_angstrom": [10.5, 10.5, 29.0], "elements": "O O Si O O O O O O Si Si Si Si O O Si O Si O O O Si Si O O Si O O Si O O O O Si O Si Si O O Si O O O O O O O O Si O O O Si O O O O Si Si Si Si O Si Si O O O O O Si O O Hf O O Hf O Hf Hf O O O Hf Hf O O Hf O Hf O Hf O O O Hf O Hf O O O O O Hf O O O O O O O O O O O O O O O O Hf O O Hf Hf O O O Hf O O Hf Hf O O O Hf O O Hf Hf O Hf Hf Hf Ta O O O Ta Li O O O O O O O O O Ta Li Ta O O Ta O O Ta", "tags": "110010010100100011101110111010101001111001101001011001010110000100111010212121212121211122222212111112212222111211112111111211222211222212212122111111111111111111111111", "positions_angstrom": [[0.159, 2.809, 12.29], [4.206, 8.454, 9.781], [0.344, 5.976, 6.104], [9.718, 9.804, 5.293], [2.153, 4.834, 12.35], [4.152, 6.838, 7.791], [7.251, 0.693, 5.177], [9.592, 7.154, 10.729], [0.529, 8.757, 7.412], [6.86, 10.022, 11.236], [0.458, 9.596, 8.784], [3.5, 6.407, 6.364], [3.254, 5.424, 11.322], [6.832, 5.11, 6.654], [0.654, 3.058, 7.836], [5.507, 4.121, 6.523], [6.861, 10.287, 9.655], [9.541, 8.716, 11.1], [7.756, 5.763, 11.864], [6.113, 8.684, 7.797], [1.71, 2.532, 10.147], [4.863, 3.229, 9.588], [8.693, 5.818, 10.539], [4.323, 5.068, 5.908], [8.385, 8.518, 17.708], [1.689, 9.728, 12.459], [5.723, 2.942, 13.064], [5.189, 3.599, 8.031], [0.543, 2.092, 9.119], [5.562, 2.706, 5.651], [9.772, 4.616, 10.641], [8.28, 10.356, 7.381], [6.823, 0.929, 11.954], [6.818, 10.139, 8.064], [4.544, 0.043, 5.261], [2.838, 1.761, 11.041], [4.4, 2.275, 13.784], [5.551, 9.249, 11.782], [9.642, 9.48, 9.687], [5.759, 1.071, 5.814], [3.595, 9.379, 7.411], [2.492, 6.517, 10.389], [6.262, 3.086, 10.39], [9.48, 6.137, 7.034], [3.352, 2.245, 12.501], [8.721, 3.647, 7.385], [3.735, 7.748, 5.402], [1.633, 8.909, 9.656], [0.486, 8.895, 5.777], [9.636, 2.126, 9.945], [7.95, 5.672, 9.077], [1.92, 6.02, 6.582], [4.563, 8.34, 8.215], [8.165, 3.07, 12.061], [1.916, 9.595, 5.333], [3.974, 4.384, 10.325], [0.292, 7.362, 5.208], [2.76, 8.097, 10.422], [6.682, 2.518, 11.852], [8.717, 0.44, 5.909], [3.476, 9.358, 5.783], [0.119, 4.393, 5.626], [10.071, 3.192, 6.62], [9.521, 3.12, 11.214], [9.642, 1.796, 5.908], [0.574, 0.648, 8.408], [2.799, 8.541, 12.029], [2.101, 0.364, 11.386], [4.084, 1.818, 9.965], [8.234, 5.179, 7.522], [8.123, 9.141, 11.721], [5.866, 0.78, 7.41], [6.618, 5.942, 22.296], [6.702, 7.434, 13.559], [4.87, 7.056, 22.005], [5.248, 4.321, 16.21], [6.617, 4.57, 23.768], [4.909, 4.576, 19.574], [1.371, 3.279, 23.396], [6.736, 0.54, 20.159], [3.12, 4.57, 23.767], [10.403, 3.67, 16.852], [8.37, 8.529, 23.392], [8.304, 4.672, 19.684], [1.372, 9.784, 21.809], [2.962, 0.324, 20.067], [6.581, 1.903, 18.621], [10.048, 0.971, 16.276], [3.118, 5.942, 22.294], [3.119, 9.82, 23.768], [10.119, 0.696, 22.292], [10.119, 4.572, 23.769], [3.12, 2.129, 23.823], [6.62, 7.379, 23.821], [1.44, 6.206, 19.468], [1.371, 4.534, 21.812], [1.981, 3.483, 16.356], [10.076, 0.635, 20.047], [9.986, 8.516, 19.801], [2.18, 7.97, 19.403], [6.623, 5.904, 20.086], [8.368, 4.534, 21.813], [8.37, 3.278, 23.396], [8.706, 2.92, 18.818], [10.12, 2.131, 23.82], [3.118, 7.378, 23.818], [4.87, 1.807, 22.006], [10.12, 7.382, 23.82], [6.614, 3.454, 19.897], [5.057, 0.487, 17.689], [9.512, 4.758, 13.946], [8.368, 9.784, 21.808], [8.738, 6.769, 15.238], [8.272, 0.514, 18.016], [10.463, 9.058, 15.894], [0.64, 6.349, 17.668], [8.369, 7.058, 22.004], [4.718, 0.877, 14.532], [6.696, 8.434, 19.605], [3.209, 1.29, 18.365], [1.625, 2.681, 18.401], [10.087, 5.678, 20.162], [1.186, 9.607, 19.769], [6.619, 0.693, 22.295], [4.401, 8.545, 14.468], [6.324, 2.918, 16.898], [10.119, 9.822, 23.762], [1.37, 8.529, 23.392], [4.869, 9.78, 21.811], [1.371, 1.81, 22.005], [8.34, 9.705, 19.694], [10.265, 1.871, 18.136], [4.87, 4.532, 21.81], [6.62, 2.129, 23.822], [6.62, 9.82, 23.767], [4.87, 8.526, 23.394], [1.36, 2.74, 14.52], [8.369, 1.81, 22.004], [3.119, 0.693, 22.296], [5.093, 9.896, 15.91], [1.369, 7.059, 22.003], [10.063, 5.541, 16.242], [10.118, 5.944, 22.296], [4.87, 3.278, 23.394], [5.042, 7.872, 12.933], [0.221, 9.123, 12.13], [6.552, 5.007, 14.786], [1.268, 5.206, 15.193], [6.772, 7.204, 18.18], [9.644, 7.317, 18.443], [2.49, 1.479, 16.343], [8.345, 5.914, 17.976], [3.949, 3.407, 14.889], [5.805, 8.165, 16.949], [1.188, 0.076, 18.004], [3.041, 9.468, 16.424], [5.6, 5.62, 17.85], [1.745, 10.169, 13.994], [7.232, 10.039, 15.488], [7.845, 5.881, 13.846], [5.203, 9.666, 19.985], [8.796, 9.917, 16.43], [3.2, 5.523, 20.111], [4.36, 6.233, 12.218], [0.819, 4.116, 13.511], [4.5, 2.641, 19.072], [3.488, 4.41, 17.251], [1.502, 10.297, 15.915]]}, "structure_after_r2SCAN": {"cell_angstrom": [10.5, 10.5, 29.0], "elements": "O O Si O O O O O O Si Si Si Si O O Si O Si O O O Si Si O O Si O O Si O O O O Si O Si Si O O Si O O O O O O O O Si O O O Si O O O O Si Si Si Si O Si Si O O O O O Si O O Hf O O Hf O Hf Hf O O O Hf Hf O O Hf O Hf O Hf O O O Hf O Hf O O O O O Hf O O O O O O O O O O O O O O O O Hf O O Hf Hf O O O Hf O O Hf Hf O O O Hf O O Hf Hf O Hf Hf Hf Ta O O O Ta Li O O O O O O O O O Ta Li Ta O O Ta O O Ta", "tags": "110010010100100011101110111010101001111001101001011001010110000100111010212121212121211122222212111112212222111211112111111211222211222212212122111111111111111111111111", "positions_angstrom": [[0.216, 2.862, 12.266], [4.214, 8.464, 9.779], [0.344, 5.976, 6.104], [9.718, 9.804, 5.293], [2.211, 4.881, 12.333], [4.152, 6.838, 7.791], [7.251, 0.693, 5.177], [9.593, 7.191, 10.751], [0.529, 8.757, 7.412], [6.877, 10.089, 11.236], [0.458, 9.596, 8.784], [3.5, 6.407, 6.364], [3.299, 5.463, 11.301], [6.832, 5.11, 6.654], [0.654, 3.058, 7.836], [5.507, 4.121, 6.523], [6.882, 10.3, 9.647], [9.548, 8.759, 11.106], [7.741, 5.794, 11.812], [6.113, 8.684, 7.797], [1.755, 2.538, 10.107], [4.904, 3.255, 9.593], [8.704, 5.851, 10.519], [4.323, 5.068, 5.908], [8.432, 8.63, 17.604], [1.726, 9.77, 12.426], [5.734, 3.042, 12.994], [5.189, 3.599, 8.031], [0.562, 2.093, 9.117], [5.562, 2.706, 5.651], [9.794, 4.656, 10.602], [8.28, 10.356, 7.381], [6.857, 1.006, 11.927], [6.818, 10.139, 8.064], [4.544, 0.043, 5.261], [2.878, 1.787, 11.021], [4.425, 2.376, 13.737], [5.549, 9.345, 11.764], [9.639, 9.49, 9.677], [5.759, 1.071, 5.814], [3.595, 9.379, 7.411], [2.507, 6.526, 10.354], [6.326, 3.144, 10.351], [9.48, 6.137, 7.034], [3.351, 2.294, 12.482], [8.721, 3.647, 7.385], [3.735, 7.748, 5.402], [1.635, 8.909, 9.645], [0.486, 8.895, 5.777], [9.668, 2.149, 9.956], [7.96, 5.702, 9.06], [1.92, 6.02, 6.582], [4.563, 8.34, 8.215], [8.214, 3.125, 12.057], [1.916, 9.595, 5.333], [4.013, 4.409, 10.317], [0.292, 7.362, 5.208], [2.764, 8.103, 10.409], [6.729, 2.594, 11.825], [8.717, 0.44, 5.909], [3.476, 9.358, 5.783], [0.119, 4.393, 5.626], [10.071, 3.192, 6.62], [9.567, 3.17, 11.209], [9.642, 1.796, 5.908], [0.574, 0.648, 8.408], [2.808, 8.548, 12.015], [2.163, 0.373, 11.331], [4.146, 1.841, 9.975], [8.234, 5.179, 7.522], [8.145, 9.22, 11.733], [5.866, 0.78, 7.41], [6.639, 6.132, 22.189], [6.719, 7.526, 13.471], [4.89, 7.245, 21.898], [5.286, 4.422, 16.138], [6.638, 4.759, 23.661], [4.919, 4.724, 19.466], [1.392, 3.468, 23.289], [6.77, 0.696, 20.056], [3.141, 4.759, 23.66], [10.416, 3.809, 16.8], [8.39, 8.718, 23.284], [8.331, 4.817, 19.592], [1.393, 9.974, 21.702], [2.991, 0.485, 19.976], [6.637, 2.057, 18.548], [10.084, 1.108, 16.182], [3.139, 6.132, 22.186], [3.14, 10.009, 23.661], [10.14, 0.885, 22.185], [10.14, 4.762, 23.661], [3.14, 2.318, 23.715], [6.64, 7.568, 23.714], [1.47, 6.399, 19.413], [1.392, 4.723, 21.705], [2.011, 3.615, 16.327], [10.102, 0.799, 19.945], [10.028, 8.669, 19.711], [2.231, 8.151, 19.304], [6.652, 6.074, 19.961], [8.388, 4.723, 21.706], [8.39, 3.468, 23.288], [8.726, 3.055, 18.744], [10.14, 2.32, 23.713], [3.139, 7.568, 23.711], [4.89, 1.997, 21.898], [10.14, 7.571, 23.712], [6.639, 3.632, 19.792], [5.103, 0.602, 17.619], [9.549, 4.862, 13.876], [8.388, 9.973, 21.701], [8.795, 6.904, 15.142], [8.323, 0.642, 17.918], [10.51, 9.201, 15.79], [0.684, 6.478, 17.597], [8.39, 7.248, 21.897], [4.759, 0.987, 14.48], [6.739, 8.589, 19.5], [3.273, 1.44, 18.288], [1.651, 2.802, 18.315], [10.091, 5.862, 20.054], [1.224, 9.773, 19.678], [6.64, 0.882, 22.188], [4.426, 8.617, 14.441], [6.357, 3.017, 16.792], [10.139, 10.011, 23.654], [1.391, 8.718, 23.285], [4.89, 9.97, 21.704], [1.392, 2.0, 21.898], [8.379, 9.85, 19.602], [10.276, 2.0, 18.045], [4.891, 4.721, 21.703], [6.641, 2.318, 23.714], [6.641, 10.009, 23.66], [4.891, 8.716, 23.287], [1.352, 2.824, 14.509], [8.39, 1.999, 21.897], [3.14, 0.882, 22.189], [5.135, 10.01, 15.862], [1.39, 7.248, 21.896], [10.087, 5.674, 16.192], [10.139, 6.134, 22.189], [4.891, 3.467, 23.287], [5.035, 7.952, 12.896], [0.244, 9.18, 12.112], [6.612, 5.107, 14.745], [1.314, 5.305, 15.141], [6.819, 7.329, 18.098], [9.678, 7.434, 18.39], [2.556, 1.618, 16.275], [8.388, 6.032, 17.853], [3.977, 3.531, 14.814], [5.836, 8.287, 16.875], [1.205, 0.216, 17.905], [3.078, 9.597, 16.376], [5.65, 5.743, 17.738], [1.81, 10.267, 13.933], [7.267, 10.138, 15.394], [7.876, 5.993, 13.789], [5.247, 9.824, 19.878], [8.838, 10.036, 16.33], [3.235, 5.709, 20.0], [4.408, 6.294, 12.162], [0.849, 4.199, 13.486], [4.55, 2.768, 19.016], [3.553, 4.474, 17.23], [1.55, 10.444, 15.857]]}, "run_times": ["melt and quench of 2 cells with the learned potential PET-MAD, 64 runs (168 atoms): 2,199 to 11,601 s each on 4 vCPUs (AMD EPYC, Intel Xeon).", "r²SCAN relaxation, 127 runs (168 atoms): 124 to 690 s each on 16 vCPUs (AMD EPYC, Intel Xeon).", "HSE06 single point, 4 runs (168 atoms): 436 to 1,161 s each on 16 vCPUs (AMD EPYC, Intel Xeon)."]}